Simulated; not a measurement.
{"formula": "LiAc2PdO6", "space_group": "P2_1/c", "property": "band gap", "method": {"name": "HSE06, without phonons or spin–orbit coupling", "program": "dft", "known_error": "We have no test on such magnets, and in our tests on 44 magnetic insulators of 3d metals HSE06 missed the measured gap by 0.7 eV on average."}, "notes": ["The least direct gap is taken within one spin.", "HSE06's band edges were sought on its k-mesh, at points where the ground state's bands lie at or near their edges, and where its own levels pointed to a narrower gap. So a place that symmetry doesn't fix is usually taken from those bands, and is only rough.", "HSE06 with spin–orbit coupling isn't set up here for magnets.", "Spin–orbit coupling, which is left out, may change this gap.", "Coordinates of k are in the reciprocal axes of the conventional cell.", "The remaining notes are on the crystal's structure and ground state.", "Without a U, r²SCAN can turn an insulating oxide or halide with moments into a metal.", "r²SCAN can give a metal moments that are too large, or that the real one lacks, and can choose the wrong order."], "caution": "Some of these results are doubtful; see the notes after them.", "structure": {"cell": {"a": 5.666, "b": 5.591, "c": 9.747, "beta": 125.46}, "sites": [["Li", "2a", 0, 0, 0], ["Pd", "2d", 0.5, 0, 0.5], ["Ac", "4e", 0.2507, 0.0152, 0.7491], ["O", "4e", 0.2049, 0.0025, 0.2549], ["O", "4e", 0.2647, 0.7266, 0.0275], ["O", "4e", 0.3004, 0.2351, 0.0256]], "relaxed_in": "r²SCAN", "starting_structure": "a calculated one from the Alexandria database"}, "values": {"band_gap_eV": 0.59, "gap_type": "indirect, but nearly direct", "valence_top_at": "Γ", "conduction_bottom_at": "near k = (0.32, 0, −0.38)", "least_direct_gap_eV": 0.61, "least_direct_gap_at": "near k = (0.23, 0, −0.22)", "band_gap_with_spin_orbit_eV": null, "sizes_of_the_largest_moments_within_atomic_spheres_μB": {"Pd": 0.34, "O": 0.13}}, "ground_state": {"method": "r²SCAN", "program": "dft", "energy_above_hull_meV_per_atom": 0, "band_gap_eV": 0.0, "band_gap_with_spin_orbit_eV": 0.0, "magnetic_order": "ferromagnetic"}, "notes_on_the_results": {"notes": ["Both edges belong to the minority spin.", "HSE06 can hold up moments and open a false gap in a compound of a 4d or 5d metal that is really a metal, as many ruthenates and molybdates are.", "The structure was relaxed as a metal's, since r²SCAN leaves it no gap."]}, "run_times": {"this_property": ["HSE06 single point with band energies, 3 runs (20 atoms, 32 k-points, spin-polarised): from 57 s (bands at 10 k-points) to 66 s (bands at 11 k-points) on 32 vCPUs (AMD EPYC), summing to 3.0 min.", "PBEsol+U single point (20 atoms, 12 k-points, spin-polarised): 8 s on 4 vCPUs (AMD EPYC).", "HSE06 single point (20 atoms, 32 k-points, spin-polarised): 3.2 min on 16 vCPUs (Intel Xeon).", "Together these used 2.5 vCPU-hours."]}}